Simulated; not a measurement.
{"formula": "NaC6O2Br4", "space_group": "P2_1/c", "property": "orbital make-up of the electronic states", "method": {"name": "r²SCAN+rVV10, with Löwdin's projections of the states", "program": "our DFT code", "known_error": "In our tests on 61 crystals, our DFT code and VASP agreed within 0.05 eV on a centre and 1 point on a share nine times in ten, but another choice of orbitals often changes a share by 10 to 60% of itself, and typically moves a centre by 0.1 eV, or by 0.3 for an early metal's d and 0.7 for a metal's p."}, "notes": ["Our DFT code projects the states on free atoms' orbitals, made orthogonal by Löwdin's method, and our own script averages over energy, so counts and shares are approximate.", "A shell's centre is the mean energy of the middle 80% of its filled states, over all its element's atoms, and its marks are the means around their 10% and 90% points. Its count includes its share of the bonds, so a formally empty shell has one too.", "Energies are from the valence-band top, and states are counted down to −12 eV. A shell may have gaps between its marks, so its centre is a mean and needn't be a level. Weight in a distant band can pull a mark far out, and the centre too.", "The shares of the highest filled and the lowest empty state are means over any states that are degenerate with them. Those within 0.3 eV can differ, since a flatter band nearby can outweigh that state.", "The rest of the states lies in shells that aren't named, such as most elements' outer s, or in no orbital, as between the atoms. Most metals' empty p shells aren't projected on, so their neighbours' counts and shares take in part of that weight.", "These states are calculated without spin–orbit coupling, which would split Br 4p.", "The remaining notes are on the crystal's structure and ground state.", "r²SCAN+rVV10 can choose the wrong magnetic order, or give one to a crystal that really has none."], "caution": "Some of these results are doubtful; see the notes after them.", "values": {"filled_shells": {"C 2p": {"electrons_per_atom": 2.4, "centre_eV": -6.06, "lower_mark_eV": -10.2, "upper_mark_eV": -1.6}, "O 2p": {"electrons_per_atom": 4.7, "centre_eV": -4.16, "lower_mark_eV": -7.5, "upper_mark_eV": -1.5}, "Br 4p": {"electrons_per_atom": 4.9, "centre_eV": -3.36, "lower_mark_eV": -6.5, "upper_mark_eV": -1.6}}, "shares_within_0.3_eV_of_the_valence_band_top_percent": {"C 2p": 51, "O 2p": 34, "Br 4p": 12, "the rest": 3}, "shares_within_0.3_eV_of_the_conduction_band_bottom_percent": {"C 2p": 54, "O 2p": 35, "Br 4p": 8, "the rest": 2}, "shares_of_the_highest_filled_state_percent": {"C 2p": 52, "O 2p": 34, "Br 4p": 12, "the rest": 2}, "shares_of_the_lowest_empty_state_percent": {"C 2p": 53, "O 2p": 35, "Br 4p": 9, "the rest": 3}}, "structure": {"cell": {"a": 8.131, "b": 3.673, "c": 16.388, "beta": 111.8}, "sites": [["Na", "2a", 0, 0, 0], ["C", "4e", 0.3118, 0.0057, 0.4835], ["C", "4e", 0.3796, 0.6337, 0.9194], ["C", "4e", 0.4429, 0.1415, 0.5646], ["O", "4e", 0.1492, 0.0063, 0.4699], ["Br", "4e", 0.2072, 0.706, 0.3131], ["Br", "4e", 0.3537, 0.183, 0.1479]], "relaxed_in": "r²SCAN+rVV10", "starting_structure": "a measured one from the Crystallography Open Database"}, "ground_state": {"method": "r²SCAN+rVV10", "program": "our DFT code", "energy_above_hull_meV_per_atom": 324, "magnetic_order": "antiferromagnetic"}, "notes_on_the_results": {"notes": ["What a shell has below the lowest energy that is counted, as in the 2s bands of N, O and F, is left out, so its count can be short. That limit may run through a band here, so the marks and centres of C 2p may depend on it.", "The remaining notes are on the crystal's structure and ground state.", "Where a spin is spread over several atoms, as here, the gap in r²SCAN+rVV10 was typically about half of HSE06's in our tests."]}, "run_times": {"this_property": ["Our DFT code, r²SCAN+rVV10 single point with density of states (52 atoms, 75 k-points, 324-point k-mesh for the density of states, spin-polarised): 10 min on 16 vCPUs (AMD EPYC)."]}}